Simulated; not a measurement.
{"formula": "ScZr2Ni4Ge2Si2", "space_group": "Immm", "property": "electric field gradients and quadrupole couplings", "method": {"name": "r²SCAN", "program": "our DFT code", "known_error": "In our tests on 74 crystals, 83 quadrupole couplings of various elements lay typically 10% from the measured ones, and within 25% four times in five, though small ones can be far off."}, "notes": ["The gradients are for atoms at rest. Vzz is the tensor's principal value of largest size. A coupling is the size of eQVzz/h, for the isotope's tabulated quadrupole moment Q (Stone, IAEA, INDC(NDS)-0833, 2021).", "The gradient at Ni is less sure than the known error says. In our repeats of gradients over 0.3 × 10²¹ V/m² that passed our other checks, our DFT code's and VASP's sizes differed by over a quarter at 17 of 48 sites of Ni and 12 of 44 of Ir, against 4% of all others."], "caution": "Some of these results are doubtful; see the notes after them.", "values": {"sites": {"Sc": {"Vzz_1e21_V_per_m2": -0.26, "asymmetry": 0.75, "Vzz_axis": "along b", "isotope": "45Sc", "quadrupole_coupling_size_MHz": 1.36, "highest_NQR_line_MHz": 0.273}, "Zr": {"Vzz_1e21_V_per_m2": -5.03, "asymmetry": 0.73, "isotope": "91Zr", "quadrupole_coupling_size_MHz": 21.4, "highest_NQR_line_MHz": 5.92}, "Ni": {"Vzz_1e21_V_per_m2": 1.57, "asymmetry": 0.66, "isotope": "61Ni", "quadrupole_coupling_size_MHz": 6.17, "highest_NQR_line_MHz": 3.3}, "Ge": {"Vzz_1e21_V_per_m2": 8.66, "asymmetry": 0.1, "isotope": "73Ge", "quadrupole_coupling_size_MHz": 41.0, "highest_NQR_line_MHz": 6.84}, "Si": {"Vzz_1e21_V_per_m2": -2.13, "asymmetry": 0.01}}}, "structure": {"cell": {"a": 3.867, "b": 6.423, "c": 12.882}, "sites": [["Sc", "2a", 0, 0, 0], ["Zr", "4j", 0.5, 0, 0.3715], ["Ni", "8l", 0, 0.3012, 0.3183], ["Ge", "4h", 0, 0.2013, 0.5], ["Si", "4i", 0, 0, 0.2143]], "relaxed_in": "r²SCAN", "starting_structure": "a calculated one from the Open Quantum Materials Database"}, "ground_state": {"method": "r²SCAN", "program": "our DFT code", "energy_above_hull_meV_per_atom": 2, "magnetic_order": "none"}, "notes_on_the_results": {"notes": ["At Zr, Ni, Ge and Si, a coarser mesh of k-points may change the gradient by up to a quarter, or by 0.04 × 10²¹ V/m² where it is small."]}, "run_times": {"this_property": ["Our DFT code, r²SCAN single point with electric field gradients, 2 runs (11 atoms): 11 s (648 k-points) and 16 s (1,280 k-points) on 16 vCPUs (AMD EPYC)."]}}